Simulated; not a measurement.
{"formula": "NdOF", "space_group": "R-3m", "property": "elastic stiffness", "method": {"name": "r²SCAN, from the stresses under strains of about 1% with the atoms relaxed, at 0 K", "program": "our DFT code", "known_error": "In our tests of r²SCAN on semiconductors and insulators without moments, the bulk modulus was typically 6% from the measured one (167 crystals), and the shear modulus 4%, mostly too high (57)."}, "notes": ["The constants are the independent ones, in Voigt's notation, with x along a and y in the plane of a and b.", "The first three moduli are a polycrystal's, as Hill's means of Reuss's and Voigt's bounds, and they give the sound speeds and the Debye temperature. The hydrostatic bulk modulus is a single crystal's, in the limit of zero pressure. The minimum conductivity is Cahill's estimate of what vibrations alone would carry in the same solid fully disordered, at high temperature, and isn't the crystal's.", "An elastically stable crystal can still have unstable vibrations.", "With 4f held in the core, any softening from those electrons' order or their response to a strain is left out. In our tests on 19 such crystals of trivalent lanthanides, eight of them elements, the bulk modulus was typically 4% from the measured one.", "The remaining notes are on the crystal's structure and ground state.", "Nd is calculated as trivalent, with its 4f electrons held in the core, so their moment and levels are left out. Its PAW file is pslibrary's, regenerated with an added f projector that was set by agreement with VASP.", "The gap in r²SCAN is usually too narrow, but the 4f levels that are left out, above all Pr's and Tb's, can really lie inside a wide gap, and make the real one narrower still."], "structure": {"cell": {"a": 3.967, "c": 19.748}, "sites": [["Nd", "6c", 0, 0, 0.242], ["O", "6c", 0, 0, 0.1216], ["F", "6c", 0, 0, 0.3698]], "relaxed_in": "r²SCAN", "starting_structure": "a measured one from the Crystallography Open Database"}, "values": {"bulk_modulus_GPa": 133, "shear_modulus_GPa": 62.0, "young_modulus_GPa": 161, "poisson_ratio": 0.3, "elastically_stable": true, "elastic_constants_GPa": {"C11": 219, "C12": 97.8, "C13": 91.1, "C33": 204, "C44": 66.7, "C14": 12.2}, "density_g_per_cm3": 6.63, "hydrostatic_bulk_modulus_GPa": 133, "bulk_modulus_bounds_GPa": [133, 134], "shear_modulus_bounds_GPa": [61.0, 63.0], "universal_anisotropy_index": 0.17, "bulk_over_shear_modulus": 2.15, "young_moduli_along_x_y_z_GPa": [156, 156, 151], "linear_compressibilities_along_x_y_z_per_TPa": [2.35, 2.35, 2.81], "longitudinal_sound_speed_km_per_s": 5.71, "transverse_sound_speed_km_per_s": 3.06, "mean_sound_speed_km_per_s": 3.41, "debye_temperature_K": 413, "minimum_lattice_thermal_conductivity_W_per_m_K": 1.1}, "measured": ["Measured on NdOF (phase not stated): density 6.69 g/cm³."], "ground_state": {"method": "r²SCAN", "program": "our DFT code", "energy_above_hull_meV_per_atom": 0, "magnetic_order_without_4f_moments": "none"}, "run_times": {"this_property": ["Our DFT code, r²SCAN relaxation in a fixed cell for the elastic constants, 4 runs (6 atoms, 242 k-points): from 18 s to 30 s (both of those: 4 steps) on 4 vCPUs (AMD EPYC), summing to 87 s."]}}